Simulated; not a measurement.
{"material": "amorphous Al₄₀Zn₃₄In₂₆ oxide", "nominal_atomic_percent": {"Al": 17.17, "In": 11.16, "O": 57.08, "Zn": 14.59}, "how_its_cells_were_made": "The learned potential PET-MAD-S 1.6 cooled 6 melts of about 99 atoms (starting temperature 3100 to 3600 K) at 69 to 79 K/ps, with its pressure corrected to DFT's, to 45% of their starting temperature, and then to 300 K in a few ps. VASP, in r²SCAN+rVV10 without spin, then relaxed each glass's atoms and volume at 0 K. Springs kept the hot anions from pairing. So fast a quench leaves more disorder than a real glass has, and the composition may really crystallise or unmix.", "cell": "Number 1 of 6. One cell's values scatter about the glass's.", "atoms_in_the_cell": {"Al": 17, "In": 11, "O": 57, "Zn": 15}, "structure": {"method": "A learned potential's quench, last relaxed in r²SCAN+rVV10 by our DFT code.", "cubic_cell_side_angstrom": 10.522, "positions_angstrom": {"Al": [[1.22, 3.29, 6.6], [0.3, 3.47, 3.99], [1.06, 6.01, 7.46], [4.83, 6.12, 2.5], [8.41, 4.84, 0.05], [5.0, 9.52, 5.27], [7.73, 7.96, 4.04], [4.11, 1.52, 0.58], [2.93, 8.56, 7.3], [7.99, 4.89, 2.91], [5.9, 4.1, 4.42], [5.95, 1.76, 6.16], [5.7, 9.17, 9.06], [10.41, 3.75, 1.11], [0.01, 8.32, 5.9], [2.73, 4.02, 1.88], [0.2, 0.31, 3.52]], "In": [[3.34, 1.57, 3.9], [5.76, 9.66, 2.05], [7.06, 1.46, 10.02], [2.81, 8.75, 2.69], [8.88, 5.51, 5.47], [0.56, 7.21, 0.05], [0.98, 0.74, 0.66], [3.57, 6.32, 9.87], [4.04, 4.2, 6.91], [5.72, 6.91, 6.61], [8.77, 9.21, 0.92]], "O": [[9.87, 1.89, 3.88], [4.3, 10.2, 3.8], [5.47, 0.38, 9.03], [6.38, 8.78, 0.13], [7.85, 5.83, 1.41], [1.77, 7.46, 3.92], [5.79, 3.06, 7.32], [5.9, 4.63, 2.73], [7.38, 6.26, 4.01], [4.03, 10.31, 1.03], [1.8, 2.69, 4.84], [7.37, 5.72, 6.86], [2.43, 10.22, 7.44], [1.53, 7.74, 6.66], [9.27, 7.95, 9.72], [1.09, 3.55, 2.35], [2.62, 7.71, 0.81], [6.64, 8.8, 5.18], [9.83, 5.07, 3.46], [1.81, 0.31, 2.7], [0.29, 2.53, 10.44], [2.73, 1.45, 10.02], [7.57, 1.11, 6.14], [4.14, 8.18, 6.05], [5.08, 2.57, 4.78], [3.67, 2.51, 2.03], [9.81, 0.28, 1.97], [4.03, 8.45, 8.81], [7.61, 8.91, 2.61], [4.8, 7.81, 2.88], [7.43, 5.79, 9.45], [0.02, 1.9, 7.14], [5.33, 2.62, 10.39], [2.78, 2.68, 7.5], [5.08, 5.97, 0.73], [6.77, 8.43, 7.85], [4.93, 0.37, 6.35], [6.8, 0.98, 1.62], [2.14, 5.09, 6.25], [0.72, 4.25, 8.12], [9.61, 9.4, 7.03], [1.75, 6.66, 8.95], [0.48, 9.89, 4.95], [8.7, 0.22, 9.89], [10.17, 5.18, 0.17], [2.79, 4.46, 0.19], [8.7, 3.5, 1.64], [9.95, 6.58, 6.97], [10.35, 8.06, 1.77], [7.64, 3.76, 4.44], [4.72, 5.71, 8.17], [0.99, 9.58, 10.01], [8.12, 3.31, 9.45], [10.23, 3.88, 5.65], [4.88, 5.33, 5.28], [9.38, 7.74, 4.69], [3.32, 5.28, 2.92]], "Zn": [[3.76, 0.98, 8.05], [2.03, 3.26, 9.38], [2.81, 6.07, 4.71], [7.72, 9.77, 6.67], [5.51, 4.06, 0.94], [8.39, 1.67, 2.39], [0.05, 6.89, 3.22], [9.03, 2.23, 5.71], [9.85, 2.88, 8.7], [0.8, 0.26, 6.68], [9.93, 9.64, 8.86], [8.4, 7.03, 8.22], [6.77, 6.96, 0.34], [6.76, 4.42, 8.25], [2.92, 9.35, 10.19]]}}, "density": {"method": "The volume that VASP's r²SCAN+rVV10 gave after the learned potential's quench.", "known_error": "It was 4% from the measured density (root mean square) in 45 oxide glasses and dense films.", "g_per_cm3": 5.15}, "thermal_conductivity": {"method": "Calculated by the harmonic theory of Allen and Feldman, in r²SCAN+rVV10 without spin, by our plane-wave PAW DFT code. That relaxed the cell's atoms again at its volume, to 0.003 eV/Å, and found its force constants by perturbation theory, at 500 eV and Γ. They were interpolated to 4×4×4 wavevectors, with the long-ranged forces of the Born charges. A mode's diffusivity sums its couplings to the others by the heat flux, and we gave that sum's delta function a Gaussian's standard deviation of 1.2 meV, which is four spacings of the lower half of the modes. The modes have Bose–Einstein statistics, and the structure is frozen at every temperature. Anharmonicity, the long free paths of sound waves, any electrons' heat and a film's interfaces are left out.", "known_error": "It usually reads low, and it failed its check on films. For about 55 bulk oxide glasses at room temperature, it gave a median 0.8 of the measured value, and 0.65 to 1.1 for eight in ten. About a quarter of those were measured as diffusivities, which we multiplied by our own heat capacities. For 19 oxide and nitride films the median was 0.8 too, but that range was 0.5 to 1.6, and it predicted the changes between one laboratory's films no better than assuming none. In–Zn and In–Ga–Zn oxides read 0.45 to 0.75, and no oxide of Hf or Zr could be checked. Other temperatures are nearly unchecked, and the cold values can be much lower still, as Si₃N₄'s was at 100 K.", "at_300_k_w_per_m_k": 0.874, "along_x_y_and_z_at_300_k_w_per_m_k": [0.885, 0.851, 0.886], "by_temperature_w_per_m_k": {"100 K": 0.449, "150 K": 0.615, "200 K": 0.732, "250 K": 0.815, "300 K": 0.874, "400 K": 0.947, "500 K": 0.988, "600 K": 1.01}}, "dielectric_response": {"method": "Perturbation theory in r²SCAN+rVV10 by our DFT code, on a shifted 2×2×2 mesh, with the ions' part from the harmonic modes at Γ. One soft mode can dominate that part in a cell.", "known_error": "These weren't themselves checked against measurements. In 356 oxide cells both constants were a median 2% above those of a method in VASP, whose static constant erred by about 25% against measured oxides. That one was 1.6 to 1.8 times too high for five of nine films with much La or Zr, and only 0.4 to 0.6 of the four highest measured constants, those of Nb₂O₅, SrTa₂O₆, LaLuO₃ and a bismuth borate.", "electronic_dielectric_constant": 3.68, "static_dielectric_constant": 12.2, "mean_born_charges_e": {"Al": 2.78, "In": 3.19, "O": -2.0, "Zn": 2.12}}, "run_times": ["r²SCAN+rVV10 relaxation, perturbation theory with a field and Allen–Feldman sums in our DFT code (100 atoms): 303 s on 16 vCPUs (AMD EPYC)."]}